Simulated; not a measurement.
{"formula": "Cu2SnS3", "space_group": "Cc", "property": "the band gap in the modified Becke–Johnson potential, a semilocal stand-in for a hybrid", "method": {"name": "the mBJ potential, starting from the crystal as relaxed in r²SCAN", "program": "VASP 6.6.1", "run_in": "mBJ", "in_general": "Tran and Blaha's potential (2009) is made for gaps. It is self-consistent on the ground state's structure and magnetic order, without spin–orbit coupling. In our tests against measured gaps, it erred by 0.2 eV without bias for 29 common s–p semiconductors, where r²SCAN was 0.55 too low. mBJ averaged 0.7 too low for wide-gap insulators, 0.4 for empty d shells and 1.3 for copper(I). Open d shells can be far off. VASP gives the potential and its levels, and our own scripts find the band edges.", "caveats": ["The authors of mBJ fitted its two parameters to the measured band gaps of 23 solids, and this crystal may have been among them."]}, "values": {"band_gap_in_mBJ_in_eV": 0.1, "excess_of_the_least_direct_gap_over_the_band_gap_in_mBJ_in_eV": 0}, "structure": {"cell": {"a": 6.642, "b": 11.502, "c": 6.665, "beta": 109.64}, "sites": [["Cu", "4a", 0, 0.0819, 0], ["Cu", "4a", 0.0098, 0.2477, 0.4995], ["Sn", "4a", 0.0211, 0.4072, 0.0168], ["S", "4a", 0.371, 0.0904, 0.1171], ["S", "4a", 0.3756, 0.2606, 0.6352], ["S", "4a", 0.4062, 0.4155, 0.1353]], "relaxed_in": "r²SCAN", "starting_structure": "a measured one from the Crystallography Open Database"}, "notes_on_the_results": {"notes": ["Band gap in mBJ, by VASP, on the structure that r²SCAN gave: 0.10 eV, direct, at Γ.", "The potential's strength c, which follows from the cell's mean of |∇ρ|/ρ, is 1.26. Becke and Johnson's own potential has c = 1.", "Band gap in r²SCAN itself, by our DFT code in the ground state: none, or under 0.05 eV, as the valence and conduction bands touch or nearly do. The valence bands' top is at a point near k = (0, 0.15, 0), and the conduction bands' bottom at Γ. Here k is in the reciprocal axes of the conventional cell."]}, "run_times": {"this_calculation": ["VASP, mBJ ground state and band-edge search (12 atoms, 96 k-points): 10 min on 16 vCPUs (AMD EPYC)."]}}